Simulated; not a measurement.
{"formula": "(NH4)2MoCl6", "space_group": "C2/m", "property": "band gap", "method": {"name": "HSE06, without phonons or spin–orbit coupling", "program": "dft", "known_error": "In our one test on a magnet of a 4d or 5d metal HSE06's gap was about 2 eV wider than the measured one, and in 44 magnetic insulators of 3d metals it missed by 0.7 eV on average."}, "notes": ["Whether the gap is direct is judged in the zone of the magnetic cell, which is twice as large as the crystal's primitive cell and folds its bands.", "An atomic sphere holds only a third to three quarters of a 4d or 5d ion's spin.", "The remaining notes are on the crystal's structure and ground state.", "r²SCAN+U+rVV10 can choose the wrong magnetic order, or give one to a crystal that really has none.", "With a U, an order of the d orbitals can distort a crystal far more than it really does."], "caution": "The crystal's structure or ground state is in some doubt; see the notes after the results.", "structure": {"cell": {"a": 12.286, "b": 6.831, "c": 6.82, "beta": 123.71}, "sites": [["N", "4i", 0.2473, 0, 0.7463], ["H", "4i", 0.2649, 0, 0.6151], ["H", "4i", 0.3337, 0, 0.9089], ["H", "8j", 0.1949, 0.1228, 0.7305], ["Mo", "2a", 0, 0, 0], ["Cl", "4i", 0.2384, 0, 0.2501], ["Cl", "8j", 0.0055, 0.2463, 0.7597]], "relaxed_in": "r²SCAN+U+rVV10 (U = 2.7 eV on Mo)", "starting_structure": "a calculated one, made by putting other elements into a structure from the Materials Project or the Crystallography Open Database and relaxing it with the learned potential PET-OMat"}, "values": {"band_gap_eV": 1.43, "gap_type": "direct", "least_direct_gap_eV": 1.43, "sizes_of_the_largest_moments_within_atomic_spheres_μB": {"Mo": 1.38}}, "ground_state": {"method": "r²SCAN+U+rVV10", "program": "dft", "energy_above_hull_meV_per_atom": 0, "band_gap_eV": 1.22, "magnetic_order": "antiferromagnetic"}, "notes_on_the_results": {"notes": ["The remaining notes are on the crystal's structure and ground state.", "The crystal's relaxation began in space group Fm-3m with 17 atoms in the primitive cell, and didn't keep that symmetry.", "The gap in r²SCAN+U+rVV10 may be too narrow, but a U on Mo or W can also open a gap in a crystal that is really a metal."]}, "run_times": {"this_property": ["HSE06 single point with band energies, 2 runs (34 atoms, 18 k-points, bands at 7 k-points, spin-polarised): 54 to 73 s each on 16 vCPUs (Intel Xeon).", "PBEsol+U single point, 2 runs (34 atoms, 8 k-points, spin-polarised): 13 to 14 s each on 4 vCPUs (Intel Xeon).", "PBEsol+U search for the lowest filling of the orbitals (34 atoms, 8 k-points, spin-polarised, light settings): 85 s on 4 vCPUs (Intel Xeon).", "Together these used 41 vCPU-minutes."]}}